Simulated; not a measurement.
{"formula": "LiGaSeS", "space_group": "Cc", "property": "relaxed structure and formation energy", "method": {"name": "r²SCAN", "program": "dft", "known_error": "On compounds other than oxides and halides in our tests, it missed measured formation enthalpies by 0.06 eV per atom and volumes by 1.6% on average. Its competing phases and elements may have used any of our builds. Put on one zero, their energies agreed within 0.13 meV per atom in nine of ten, but about one magnetic run in fifty ended in another state."}, "notes": ["A learned potential took the relaxation's first steps, and DFT finished it. No distortion of lower symmetry was looked for, except any that an order of spins or orbitals brings, so the crystal may be unstable against one.", "The hull is built from a list of measured and predicted phases of these elements, in the same method. Most of those were relaxed by a learned potential and then loosely by DFT, which in a few left the potential's cell as it was.", "The formation energy is relative to bcc Li, α-Ga, trigonal Se and orthorhombic S₈.", "Our list of phases has no other structure of this formula, so none was compared.", "The gap in r²SCAN is typically 20 to 30% too narrow, by our tests."], "values": {"formation_energy_eV_per_atom": -1.122, "energy_above_hull_meV_per_atom": 3, "cohesive_energy_eV_per_atom": 3.6, "band_gap_eV": 3.09, "gap_is_direct": true, "least_direct_gap_eV": 3.09, "density_g_per_cm3": 3.61, "volume_Å3_per_atom": 21.6, "magnetic_order": "none", "dimensions_of_bonding": 3, "is_polar": true, "nearest_neighbours_Å": {"Ga–S": 2.29, "Ga–Se": 2.4, "Li–S": 2.43}, "neighbours": {"Li": "2 S at 2.43 Å and 2 Se at 2.54 and 2.55 Å [LiS₂Se₂ tetrahedron, angles 101 to 116°]", "Ga": "2 S at 2.29 Å and 2 Se at 2.40 and 2.41 Å [GaS₂Se₂ tetrahedron]", "Se": "2 Ga at 2.40 and 2.41 Å and 2 Li at 2.54 and 2.55 Å", "S": "2 Ga at 2.29 Å and 2 Li at 2.43 Å"}, "shortest_distances_of_other_pairs_Å": {"Li–Ga": 3.77, "Li–Li": 3.82, "Ga–Ga": 3.82}, "lowest_mixture_of_other_formulas": [{"formula": "LiGaS2", "space_group": "Pna2_1", "share_of_atoms": 0.5, "formation_energy_eV_per_atom": -1.193, "structure_is_from": "the Materials Project"}, {"formula": "LiGaSe2", "space_group": "Pna2_1", "share_of_atoms": 0.5, "formation_energy_eV_per_atom": -1.056, "structure_is_from": "the Materials Project"}], "energy_above_that_mixture_meV_per_atom": 3}, "structure": {"cell": {"a": 8.097, "b": 8.101, "c": 6.591, "beta": 126.92}, "sites": [["Li", "4a", 0, 0.1366, 0], ["Ga", "4a", 0.0169, 0.3803, 0.5002], ["Se", "4a", 0.1463, 0.1323, 0.7499], ["S", "4a", 0.1263, 0.3884, 0.2504]], "relaxed_in": "r²SCAN", "before_relaxation": {"source": "a calculated one, made by putting other elements into a structure from the Materials Project or the Crystallography Open Database and relaxing it with the learned potential PET-OMat", "space_group": "Cc", "cell": {"a": 8.175, "b": 8.176, "c": 6.647, "beta": 126.87}, "sites": [["Li", "4a", 0, 0.1373, 0], ["Ga", "4a", 0.0184, 0.3804, 0.5015], ["Se", "4a", 0.147, 0.1313, 0.751], ["S", "4a", 0.1282, 0.3873, 0.2512]]}}, "notes_on_the_results": {"notes": ["Through its 2 Se and 2 S, Li shares corners with 4 Li (Li–S/Se–Li 102 to 104°) and 8 Ga. Through its 2 Se and 2 S, Ga shares corners with 8 Li and 4 Ga (Ga–S/Se–Ga 111 to 113°).", "No moments survive from a start with parallel spins.", "The band gap is direct, at Γ."]}, "run_times": {"relaxation_and_ground_state": ["The learned potential PET-MAD, first guess at the structure, which DFT may not use (8 atoms): 11 s on 4 vCPUs (AMD EPYC).", "r²SCAN single point, 2 runs (8 atoms): 8 s (60 k-points, spin-polarised) and 23 s (245 k-points) on 4 vCPUs.", "r²SCAN relaxation (8 atoms, 60 k-points, 5 steps): 9 s on 4 vCPUs (AMD EPYC).", "r²SCAN single point with band energies, 2 runs (8 atoms, 60 k-points): 9 s (bands at 5 k-points) and 27 s (bands at 116 k-points) on 4 vCPUs (Intel Xeon).", "Together these used 5.8 vCPU-minutes."]}}